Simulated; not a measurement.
{"formula": "Ta4C3N", "space_group": "Pm-3m", "property": "pair of antisites", "of": {"defect": "C and N on each other's sites", "charge": 0}, "method": {"name": "r²SCAN supercell, relaxed in a fixed cell", "program": "dft", "known_error": "It wasn't checked against measurement; in seven tests a larger cell changed it by up to 0.34 eV, and may change it by more where the two atoms aren't neighbours or leave their sites."}, "notes": ["Two nearby atoms of unlike elements, from among C and N, were exchanged in a supercell of 72 atoms that repeats every 9.9 Å, and all atoms were relaxed in the fixed cell.", "The values leave out spin–orbit coupling."], "caution": "Some of these results are doubtful; see the notes after them.", "structure": {"cell": {"a": 4.445}, "sites": [["Ta", "1a", 0, 0, 0], ["Ta", "3c", 0, 0.5, 0.5], ["C", "3d", 0.5, 0, 0], ["N", "1b", 0.5, 0.5, 0.5]], "relaxed_in": "r²SCAN", "starting_structure": "an ordered model of a disordered alloy, made by putting other elements into a structure from the Materials Project or the Crystallography Open Database and relaxing it with the learned potential PET-OMat"}, "values": {"energy_to_exchange_two_nearby_atoms_eV": -0.43}, "ground_state": {"method": "r²SCAN", "program": "dft", "energy_above_hull_meV_per_atom": 81, "magnetic_order": "none"}, "notes_on_the_results": {"notes": ["The pair is C–N (3.14 Å), whose exchange takes −0.43 eV. Since that is below zero, the crystal is lower with some atoms exchanged than in this order.", "The mean distance to the atoms that were nearest to each site goes from 2.22 to 2.29 Å with N on C's site (6 Ta) and from 2.22 to 2.16 Å with C on N's site (6 Ta).", "A learned potential (PET-OMat) gave DFT its first guess, and found no other low minimum by pushing the atoms around this pair, leaving aside any in which it goes back. The relaxation kept any symmetry that the pair has, which may be all that stops its atoms from going back."]}, "run_times": {"this_property": ["The learned potential PET-OMat, relaxations of a supercell with an antisite pair (72 atoms, 1 defect position): 26 s on 16 vCPUs (AMD EPYC).", "r²SCAN relaxation in a fixed cell, 2 runs (72 atoms, 3×3×3 k-mesh, 6 steps): 74 to 99 s each on 16 vCPUs (AMD EPYC).", "r²SCAN single point, 3 runs (72 atoms): from 1.8 min (3×3×3 k-mesh, spin-polarised) to 4.1 min (162 k-points) on 16 vCPUs (AMD EPYC), summing to 7.8 min.", "r²SCAN single point, 2 runs (8 atoms): 9 s (1,458 k-points) and 16 s (243 k-points) on 4 vCPUs (AMD EPYC).", "Together these used 3.0 vCPU-hours.", "Its runs, timed or not, include those on the perfect crystal."]}}